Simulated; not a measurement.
{"film": "Mo", "face": "Mo(321)", "precursor": "MoCp(CO)2(NO)", "co_reactants": ["H2"], "abbreviations": {"CpH": "cyclopentadiene, C5H6", "Cp": "cyclopentadienyl, C5H5"}, "about": "A calculated cycle of thermal atomic layer deposition (ALD), in growth on one face of the film itself, so it says nothing of nucleation on another material. Its values are calculated, and use a measurement only where they say so. The precursor and the process may never have been tried, and volatility wasn't calculated. * marks an adsorbed species, (g) a gas and (s) a solid. Formulas show which atoms are joined, and no multiple bonds.", "caveat": "In rev-vdW-DF2's tests of this slab with Cl, CO and an adatom, a finer k-mesh than the energies' moved an energy of adsorption by up to 0.02 eV (0.9%), a wider cell (where the site was the same) by 0.010 eV (0.5%), and more held layers by 0.007 eV (0.4%), where the percentages are of those energies' mean size.", "series": ["Thermal ALD on Mo(321) with H2, in which the metal's precursor changes", "Thermal ALD on Mo(321) from MoCp(CO)2(NO), in which the co-reactant changes", "Thermal ALD from MoCp(CO)2(NO) and H2, in which the film or its face changes"], "conditions": "MoCp(CO)2(NO) at 10 Pa for 2 s, then H2 at 100 Pa for 10 s, each followed by 5 s in vacuum.", "method": {"slab": "The slab was cut from the crystal at rev-vdW-DF2's lattice (a = 3.149 Å), and is 8.2 Å thick, with its lowest 45% of atoms held. It has narrow (110) terraces, between close-packed steps.", "dft": "Plane-wave PAW DFT in our DFT code. Each adsorbed fragment and each step was calculated alone on a slab about 11 to 14 Å wide. Learned potentials proposed poses and paths, and rev-vdW-DF2 gave the structures and the adsorbates' harmonic vibrations. r²SCAN+rVV10, optB88-vdW and RPBE are single points on those. optB88-vdW is close kin to rev-vdW-DF2, so their agreement shows little. RPBE has no dispersion, and can leave a molecule unbound on those structures, which acts as a false barrier to its landing, so its kinetics means little for bulky precursors.", "network": "The steps were listed by rule: the loss of each ligand, the scissions of small fragments, chosen transfers of H and of ligands, and the ways to volatile products. A step outside that list may be faster. A metal complex or silane that any of our cycles doses is taken only in the pose in which it lands, even where a step makes it on the face. Some have a form that is lower by 0.2 to about 2 eV, so such a step can be far too slow. A larger ligand breaks down only by the one or two routes that a rough search with the learned potential PET-MAD found easiest, and takes H in one order. That choice matters: for one Ru precursor, adding other cycles' carbon fragments cut the growth 7 to 600 times, and the precursor's own deposition thousands of times.", "rates": "Harmonic transition-state theory, on the adsorbates' own modes less a saddle's lowest, with those under 50 cm⁻¹ raised to that, and ideal gases with their full entropy. There's no tunnelling, and equivalent paths count once. Diffusion and a molecule's landing in its adsorbed state are assumed to have no barrier. An atom joins or leaves a solid, with no barrier, as a bare adatom. On a flat face a lone one usually lies well above the solid, so the last ligand may leave more easily at a real step or island. A metal atom can also do so with one of the face's O, as at a kink, and in a further run with one halogen. Either can give etching, which may or may not be real. Where DFT's layers of a compound film's own elements, or of Al or Zn, gather into islands, atoms also pass straight between those and the solids, which can speed etching as well as growth, though a step's values are a lone adatom's. Other atoms first have to leave theirs.", "simulation": "Our own mean-field rate equations, with 15 sites a nm² and nothing fitted to measurements, ran from the clean face for up to 100 cycles. Residues can go on building up for thousands, so even a growth that isn't marked as still changing may later fall, or stop. By-products never return, one with a metal, Si or B but no C or H leaves no faster than its vapour pressure in that functional allows (where it isn't also a reactant, and the calculated solids and 100 Pa of O2 can make it up; RPBE's is often many powers of ten above the others', and can give false etching), and the face keeps its structure. In a cycle, residues stay on top and block the face, and a solid that their chemical potentials favour is only noted. The precursor was also run by itself, on the steps that all its cycles on this face share, and once more with its metal's carbides, nitrides, oxides and phosphides free to grow and one atomic layer of the film within reach. Any carbon of its own can also become graphite, with no barrier, in a third such run, and in no other. In those three its own O, and its N except on a nitride, are crowded as its other fragments are. No other solid has a surface of its own, so the model can miss the growth of an oxide that ends a real window. The cycles ended sooner only where they repeated exactly, or were very slow to integrate. Any others are marked as still changing if their deposit varied by over 5% plus 0.005 atoms a nm² in the last 30, unless they swing. A swing's mean can depend on the time steps. Bare foreign adatoms that are under 1e-20 a site name no solid, unless the face also holds islands of them, or bare carbon chains.", "crowding": "A fragment's binding weakens as in DFT's layers of it, or of one with the same two or more atoms other than H, and steeply beyond the densest, which a small cell can make too sharp for a large ligand. Any other, and NH3, is raised by the layer's spreading pressure times its van der Waals footprint, and if it's volatile by at most its binding. Any attraction in DFT's layers is left out, unless single atoms gather into islands. A gas with a calculated vapour pressure counts as volatile above 1e-4 Pa, a sharp switch that can itself start or stop the growth. Only this cycle's own layers lend their curves, so another cycle on this face may crowd the same fragment differently. A molecule that may lie on top of the layer takes almost no room, so one that evaporates slowly can pile up past a layer. A metal complex's saddle is raised as its reactants are, and any other by the mean of its two sides. There are no hydrogen bonds between unlike species, so NH3 and H2O are hindered too much. In 5678 of our rev-vdW-DF2 calculations of a fragment or a saddle in a layer of another, made after this rule was chosen, the mean rise was 0.52 eV, and 0.80 eV by this rule, whose mean error was 0.50 eV (77% of the rises' mean size). 40% of those layers were of O, CO, Cl or F, and 75% on pure metals. A full layer can jam, since a step's products need their whole size in it, which can give a false lack of growth. Growth can be very sensitive to those sizes: making one residue 7% smaller cut one cycle's a hundredfold, and giving fragments that differ only in H their own sizes, in place of one, moved some onsets by over 200 K, in several functionals alike. The model also assumes that H crowds only H, that bare metal atoms crowd only each other, that a co-reactant's own O, N, halogen, Si, B, Al or Zn species crowd only each other (but for O beside a halide or oxide precursor), and that all the rest crowd each other. In DFT's layers those groups do crowd each other. The assumption stands in for a real layer's defects and for reactions on top of it, so the groups' amounts can add up to more than a real face holds. One further run has a single group. Where a layer was calculated in two cells, and its lone fragment binds more strongly in the wider one than in the narrower, that gain is left out, as is any smaller repulsion."}, "checks_against_measurements": ["This model missed our pass mark against published processes (70% of each outcome right, and temperatures within 50 K, better than guessing their median and 75% in order). So did an earlier version, whose cases guided its changes. It ran at its own doses, on flat faces, and is fitted to no case, but wasn't built blind to any. Growth counted, self-limited or not, at any temperature that the paper tried, unless one foreign solid stayed favoured. The figures are rev-vdW-DF2's. Its new cases are too few for a pass. Of 6 processes that grew the metal, it grew it in 3, but all of those are just old cases with one more dose. In 6 that grew an oxide or a nitride, it grew no metal, but nothing else either. For 7 precursors, its temperatures of decomposition were a mean 219 K from the published ones (42% of the absolute temperature; +162 K with its sign), or 120 K (23%; +40 K) if their carbon can become graphite, against 85 K for guessing their median. Many of the published ones are only upper bounds, and one is disputed. On the old cases, which are no test of the changes, it grew the metal in 19 of the 24 that did (RPBE in 4, and rev-vdW-DF2 in 2 if every adsorbate crowds every other), and wrongly in 3 of the 11 that didn't. It was off by 78 K (16%; +58 K) in 18 lowest reported temperatures of growth, against 47 K for guessing, and by 267 K (50%; +255 K) in 8 of decomposition, or 126 K (24%; +37 K) with graphite, against 86 K. Temperatures outside 50 to 650 °C count as those ends, and without graphite 9 of the 15 precursors didn't decompose below 650 °C. Most of the processes that grew the metal burn the ligands of Ru, Rh or Ir, and none confirms the model's growth from a chloride, or of a silicide or an aluminide.", "Against the tabulated enthalpies of 26 whole reactions of 12 precursors (halides, carbonyls and RuO₄), for each molecule of precursor, the mean absolute error was 1.57 eV (47% of the mean size) in rev-vdW-DF2, 1.59 (47%) in r²SCAN+rVV10, 1.94 (57%) in optB88-vdW and 1.76 (52%) in RPBE. Every one was too far uphill in every method, so the methods' spread doesn't show this error. VASP repeated three of them in all but RPBE, and was a further 0.05 to 0.36 eV uphill (2% to 13% of the error). In rev-vdW-DF2, 93 differences between them of over 0.3 eV (5.1 on average) were 15% off, and 95% had the right sign. So rev-vdW-DF2 missed our pass mark (0.5 eV and 15%). For 3 that burn two precursors' ligands, the mean absolute error was 5.53 eV (8.9% of the mean size) in rev-vdW-DF2, 4.46 (7.1%) in r²SCAN+rVV10, 5.67 (9.1%) in optB88-vdW and 4.88 (7.8%) in RPBE. So rev-vdW-DF2 missed our pass mark (the same).", "Against 15 barriers of small molecules on Ru, Rh, Ir and NiAl, derived from measurements (three are those of functionals that match molecular beams, one of them RPBE), the mean absolute error was 0.41 eV (46% of the mean size) in rev-vdW-DF2, 0.50 (55%) in r²SCAN+rVV10, 0.35 (39%) in optB88-vdW and 0.16 (18%) in RPBE. On average rev-vdW-DF2 put the 7 from the gas 0.56 eV (77%) too low, the 5 splittings on the surface 0.29 eV (31%) too low and the 3 recombinations 0.28 eV (22%) too high. In rev-vdW-DF2, 29 differences between them of over 0.2 eV (0.87 on average) were 58% off, and 86% had the right sign. So rev-vdW-DF2 missed our pass mark (0.2 eV and 25%, with differences under 50% off and 85% right in sign). RPBE met it. Trends between faces are barely tested. No measured case had a halogen, a precursor or a large ligand, or was on Mo or a silicide.", "Against 9 binding energies of H, O and small molecules on Ru, Rh and Ir, derived from measurements, the mean absolute error was 0.33 eV (29% of the mean size) in rev-vdW-DF2, 0.49 (43%) in r²SCAN+rVV10, 0.33 (29%) in optB88-vdW and 0.29 (25%) in RPBE. In rev-vdW-DF2, all of them were too strong. RPBE's error is mostly that of NH₃ and two alkanes, which it binds too weakly or not at all. In rev-vdW-DF2, 7 differences between them of over 0.2 eV (0.61 on average) were 25% off, and 100% had the right sign. So rev-vdW-DF2 missed our pass mark (0.2 eV and 25%, with differences under 50% off and 85% right in sign). Trends between faces are barely tested. No measured case had a halogen, a precursor or a large ligand, or was on Mo or a compound."], "this_network": {"fragments": 68, "steps": {"with a saddle": 97, "with no saddle on their lowest proposed path": 3, "with an estimated top": 3}, "layers": 18}, "how_steps_are_given": "Each functional's list is the reaction energy and the barrier (electronic, in eV), and log10 of the rate constant per second at 200, 300 and 400 °C. All are for the bare face, and count from reactants that lie apart, so crowding changes them. A rate is the constant times each reactant's coverage, and a landing's is for one site at its dose's pressure. The bonds and the prefactor are rev-vdW-DF2's, and the prefactor goes with the electronic barrier at 300 °C. The lists of fastest steps rank only scissions, chosen transfers and desorption, and not additions or most other reverse steps, which may be faster.", "cycle": {"simulation": "rev-vdW-DF2's at 400 °C", "outcome": "self-limited growth, with solid C favoured", "its last cycle's balance for each Mo atom, to two figures, without traces but with side reactions, which an endless supply of gas can make huge": "MoCp(CO)2(NO)(g) → Mo(s) + 0.058 C2H4(g) + 1.6 C2H2(g) + 0.59 HCN(g) + 3 CO(g) + 0.33 H2(g) + 0.2 N2(g) + 0.067 CH4(g)", "doubt": "For its gases to leave at 400 °C, the model's crowding has to weaken their binding: C2H2's by at least 1.4 eV. On a real face they may stay, or react in another way.", "route": "One closed route along that cycle's net flows, for one unit of Mo. Others run beside it, so its net reaction needn't be the balance. On balance this route takes up no H2.", "net": {"reaction": "MoCp(CO)2(NO)(g) → Mo(s) + 3/2 C2H2(g) + HCN(g) + 3 CO(g) + 1/2 H2(g)", "electronic energy, and free energy at 200, 300 and 400 °C with each gas at 1 bar, in eV": {"rev-vdW-DF2": [6.45, 2.31, 1.55, 0.79], "r²SCAN+rVV10": [6.72, 2.59, 1.83, 1.06], "optB88-vdW": [6.22, 2.08, 1.32, 0.56], "RPBE": [5.67, 1.53, 0.77, 0.01]}, "agreement": "The functionals agree on the sign at 300 °C, where they differ by up to 1.06 eV, or 78% of its mean size.", "by_other_methods": {"about": "Enthalpy at 298 K, partly from measurement. The gases and the solid's free atoms are in each method, in Gaussians, with rev-vdW-DF2's vibrations. The atoms condense by their elements' measured enthalpies of sublimation (CRC Handbook, 2000), and a compound forms from its elements in rev-vdW-DF2. It has no spin–orbit coupling, whose lowering of a heavy atom would put deposition further downhill. No rate or simulation uses it. Against the tabulated enthalpies of 12 reductions of gaseous halides and oxides by H₂, the mean absolute error was 0.46 eV (20% of the mean size) in ωB97M-V, 0.55 (23%) in ωB97M(2) and 0.35 (15%) in CCSD(T). So ωB97M-V missed our pass mark (0.5 eV and 15%). On the 26 reactions by which the slabs' methods were checked, the mean absolute error was 0.72 eV (21% of the mean size) in ωB97M-V, 0.85 (25%) in ωB97M(2) and 0.32 (9.4%) in CCSD(T). On the 3 that burn ligands, the mean absolute error was 1.68 eV (2.7% of the mean size) in ωB97M-V, 1.68 (2.7%) in ωB97M(2) and 0.32 (2.1%) in CCSD(T) (on the 1 that gave a value). No scored case had Rh or Ir.", "enthalpy_at_25_°C_eV": {"CCSD(T)": 3.63, "ωB97M-V": 3.17, "ωB97M(2)": 4.21}}}, "doses": [{"dose": "MoCp(CO)2(NO)", "sum": "MoCp(CO)2(NO)(g) + C* → Mo(s) + HCN(g) + 3 CO(g) + 2 H2(g) + 2 C2*", "steps": [{"step": "MoCp(CO)2(NO)(g) → MoCp(CO)2(NO)*", "rev-vdW-DF2": [-6.31, 0.0, 3.7, 3.7, 3.6], "r²SCAN+rVV10": [-7.08, 0.0, 3.7, 3.7, 3.6], "optB88-vdW": [-6.07, 0.0, 3.7, 3.7, 3.6], "RPBE": [-3.28, 0.0, 3.7, 3.7, 3.6]}, {"step": "MoCp(CO)2(NO)* → MoCp(CO)(NO)* + CO*", "rev-vdW-DF2": [-0.23, 0.49, 8.0, 8.9, 9.5], "r²SCAN+rVV10": [-0.27, 0.58, 7.1, 8.1, 8.9], "optB88-vdW": [-0.18, 0.49, 8.0, 8.9, 9.6], "RPBE": [-0.33, 0.47, 8.2, 9.1, 9.7], "bonds_at_the_saddle": "Mo–C 2.65 Å", "log10_prefactor": 13.2}, {"step": "MoCp(CO)(NO)* → MoCp(CO)* + NO*", "rev-vdW-DF2": [-0.29, 0.48, 8.0, 8.9, 9.5], "r²SCAN+rVV10": [-0.33, 0.46, 8.2, 9.0, 9.6], "optB88-vdW": [-0.28, 0.46, 8.2, 9.0, 9.6], "RPBE": [-0.56, 0.34, 9.4, 10.1, 10.5], "bonds_at_the_saddle": "Mo–N 2.73 Å", "log10_prefactor": 13.1}, {"step": "MoCp(CO)* → Mo(Cp)* + CO*", "rev-vdW-DF2": [0.47, 0.77, 6.1, 7.2, 8.0], "r²SCAN+rVV10": [0.53, 0.83, 5.4, 6.6, 7.5], "optB88-vdW": [0.65, 0.95, 4.2, 5.6, 6.7], "RPBE": [0.91, 1.31, 0.3, 2.4, 3.9], "bonds_at_the_saddle": "Mo–C 2.83 Å", "log10_prefactor": 13.9}, {"step": "Mo(Cp)* → Mo(cyclo[CCHCHCHCH])* + H*", "rev-vdW-DF2": [-0.52, 0.48, 9.5, 10.2, 10.7], "r²SCAN+rVV10": [-0.58, 0.54, 8.8, 9.7, 10.2], "optB88-vdW": [-0.55, 0.51, 9.2, 9.9, 10.5], "RPBE": [-0.54, 0.54, 8.9, 9.7, 10.3], "bonds_at_the_saddle": "C–H 1.61 Å", "log10_prefactor": 14.4}, {"step": "Mo(cyclo[CCHCHCHCH])* → Mo* + cyclo[CCHCHCHCH]*", "rev-vdW-DF2": [0.09, 0.52, 6.5, 7.6, 8.4], "r²SCAN+rVV10": [0.08, 0.54, 6.3, 7.5, 8.3], "optB88-vdW": [-0.08, 0.36, 8.2, 9.0, 9.6], "RPBE": [-0.39, 0.11, 10.9, 11.3, 11.5], "bonds_at_the_saddle": "Mo–C 2.69 Å", "log10_prefactor": 12.2}, {"step": "cyclo[CCHCHCHCH]* → CHCHCHCHC*", "rev-vdW-DF2": [-0.5, 1.06, 3.4, 5.1, 6.3], "r²SCAN+rVV10": [-0.57, 1.11, 2.9, 4.7, 6.0], "optB88-vdW": [-0.32, 1.24, 1.4, 3.5, 4.9], "RPBE": [0.07, 1.59, -2.3, 0.4, 2.3], "bonds_at_the_saddle": "C–C 1.92 Å", "log10_prefactor": 14.4}, {"step": "CHCHCHCHC* → CHCHC* + C2H2*", "rev-vdW-DF2": [-0.55, 0.79, 5.2, 6.6, 7.6], "r²SCAN+rVV10": [-0.65, 0.81, 5.0, 6.4, 7.4], "optB88-vdW": [-0.61, 0.78, 5.3, 6.7, 7.6], "RPBE": [-0.88, 0.73, 5.9, 7.2, 8.1], "bonds_at_the_saddle": "C–C 1.94 Å", "log10_prefactor": 13.6}, {"step": "CHCHC* → CHC* + CH*", "rev-vdW-DF2": [-0.34, 0.89, 4.5, 6.1, 7.2], "r²SCAN+rVV10": [-0.42, 0.95, 3.9, 5.5, 6.7], "optB88-vdW": [-0.24, 1.05, 2.9, 4.7, 6.0], "RPBE": [-0.14, 1.14, 2.0, 3.9, 5.4], "bonds_at_the_saddle": "C–C 1.87 Å", "log10_prefactor": 13.9}, {"step": "C2H2* → CHC* + H*", "rev-vdW-DF2": [-0.31, 0.71, 7.3, 8.4, 9.2], "r²SCAN+rVV10": [-0.37, 0.75, 6.9, 8.1, 8.9], "optB88-vdW": [-0.28, 0.79, 6.4, 7.7, 8.6], "RPBE": [-0.19, 0.89, 5.4, 6.8, 7.9], "bonds_at_the_saddle": "C–H 1.55 Å", "log10_prefactor": 14.6}, {"step": "CHC* → C2* + H*", "times": "2", "rev-vdW-DF2": [-0.21, 0.73, 6.6, 7.7, 8.6], "r²SCAN+rVV10": [-0.31, 0.73, 6.5, 7.7, 8.5], "optB88-vdW": [-0.24, 0.76, 6.2, 7.4, 8.3], "RPBE": [-0.24, 0.77, 6.1, 7.3, 8.2], "bonds_at_the_saddle": "C–H 1.43 Å", "log10_prefactor": 14.1}, {"step": "NO* → N* + O*", "note": "Its lowest proposed path had no saddle. Any further barrier is the height of a pose on that path over the lowest one.", "rev-vdW-DF2": [-3.27, 0.0, 13.0, 13.1, 13.1], "r²SCAN+rVV10": [-3.51, 0.0, 13.0, 13.1, 13.1], "optB88-vdW": [-3.3, 0.0, 13.0, 13.1, 13.1], "RPBE": [-3.1, 0.0, 12.9, 12.9, 12.9], "log10_prefactor": 13.1}, {"step": "CH* → C* + H*", "rev-vdW-DF2": [-0.18, 0.76, 6.0, 7.2, 8.1], "r²SCAN+rVV10": [-0.26, 0.78, 5.8, 7.1, 8.0], "optB88-vdW": [-0.19, 0.8, 5.6, 6.9, 7.9], "RPBE": [-0.2, 0.76, 6.0, 7.2, 8.1], "bonds_at_the_saddle": "C–H 1.55 Å", "log10_prefactor": 13.9}, {"step": "C* + N* → CN*", "rev-vdW-DF2": [0.22, 1.32, -1.1, 1.4, 3.1], "r²SCAN+rVV10": [0.23, 1.45, -2.4, 0.3, 2.2], "optB88-vdW": [0.23, 1.33, -1.1, 1.4, 3.1], "RPBE": [0.24, 1.38, -1.7, 0.9, 2.7], "bonds_at_the_saddle": "C–N 2.05 Å", "log10_prefactor": 13.0}, {"step": "CN* + H* → HCN*", "rev-vdW-DF2": [0.42, 0.97, 2.9, 4.7, 5.9], "r²SCAN+rVV10": [0.51, 1.06, 1.9, 3.9, 5.2], "optB88-vdW": [0.43, 1.03, 2.2, 4.1, 5.4], "RPBE": [0.35, 1.03, 2.2, 4.1, 5.4], "bonds_at_the_saddle": "C–H 1.46 Å", "log10_prefactor": 13.2}, {"step": "HCN* → HCN(g)", "rev-vdW-DF2": [3.2, 3.2, -16.6, -10.7, -6.6], "r²SCAN+rVV10": [3.5, 3.5, -19.8, -13.4, -8.9], "optB88-vdW": [3.05, 3.05, -15.0, -9.4, -5.5], "RPBE": [2.45, 2.45, -8.6, -4.1, -1.0], "log10_prefactor": 17.4}, {"step": "C* + O* → CO*", "rev-vdW-DF2": [1.35, 1.9, -6.9, -3.4, -0.9], "r²SCAN+rVV10": [1.5, 2.06, -8.6, -4.8, -2.1], "optB88-vdW": [1.36, 1.9, -6.9, -3.4, -0.9], "RPBE": [1.21, 1.83, -6.2, -2.8, -0.4], "bonds_at_the_saddle": "C–O 1.81 Å", "log10_prefactor": 13.3}, {"step": "CO* → CO(g)", "times": "3", "rev-vdW-DF2": [2.23, 2.23, -7.3, -3.2, -0.4], "r²SCAN+rVV10": [2.42, 2.42, -9.3, -4.9, -1.8], "optB88-vdW": [2.12, 2.12, -6.1, -2.3, 0.4], "RPBE": [1.59, 1.59, -0.5, 2.4, 4.4], "log10_prefactor": 16.4}, {"step": "2 H* → H2*", "times": "2", "rev-vdW-DF2": [1.09, 1.13, 1.6, 3.8, 5.3], "r²SCAN+rVV10": [1.22, 1.23, 0.1, 2.6, 4.3], "optB88-vdW": [1.1, 1.15, 1.4, 3.6, 5.1], "RPBE": [1.1, 1.13, 1.5, 3.7, 5.2], "bonds_at_the_saddle": "H–H 1.11 Å", "log10_prefactor": 13.7}, {"step": "H2* → H2(g)", "times": "2", "rev-vdW-DF2": [0.44, 0.44, 10.3, 11.0, 11.5], "r²SCAN+rVV10": [0.57, 0.57, 8.9, 9.9, 10.5], "optB88-vdW": [0.41, 0.41, 10.6, 11.3, 11.8], "RPBE": [0.27, 0.27, 12.1, 12.5, 12.8], "log10_prefactor": 14.9}, {"step": "Mo* → Mo(s)", "reaction_energy_eV": {"rev-vdW-DF2": -0.52, "r²SCAN+rVV10": -0.58, "optB88-vdW": -0.5, "RPBE": -0.5}}]}, {"dose": "H2", "sum": "3/2 H2(g) + 2 C2* → 3/2 C2H2(g) + C*", "steps": [{"step": "H2(g) → H2*", "times": "3/2", "rev-vdW-DF2": [-0.44, 0.0, 5.8, 5.7, 5.7], "r²SCAN+rVV10": [-0.57, 0.0, 5.8, 5.7, 5.7], "optB88-vdW": [-0.41, 0.0, 5.8, 5.7, 5.7], "RPBE": [-0.27, 0.0, 5.8, 5.7, 5.7]}, {"step": "H2* → 2 H*", "times": "3/2", "rev-vdW-DF2": [-1.09, 0.04, 13.0, 13.1, 13.1], "r²SCAN+rVV10": [-1.22, 0.01, 13.0, 13.1, 13.1], "optB88-vdW": [-1.1, 0.05, 13.0, 13.1, 13.1], "RPBE": [-1.1, 0.03, 13.0, 13.1, 13.1], "bonds_at_the_saddle": "H–H 1.11 Å", "log10_prefactor": 13.4}, {"step": "C2* + H* → CHC*", "times": "2", "rev-vdW-DF2": [0.21, 0.93, 3.1, 4.8, 6.0], "r²SCAN+rVV10": [0.31, 1.04, 2.0, 3.9, 5.2], "optB88-vdW": [0.24, 1.0, 2.4, 4.3, 5.6], "RPBE": [0.24, 1.01, 2.3, 4.1, 5.5], "bonds_at_the_saddle": "C–H 1.43 Å", "log10_prefactor": 13.0}, {"step": "CHC* → CH* + C*", "times": "1/2", "rev-vdW-DF2": [0.28, 1.33, -0.6, 1.9, 3.6], "r²SCAN+rVV10": [0.28, 1.44, -1.7, 0.9, 2.8], "optB88-vdW": [0.27, 1.34, -0.7, 1.8, 3.5], "RPBE": [0.32, 1.37, -1.0, 1.5, 3.3], "bonds_at_the_saddle": "C–C 2.03 Å", "log10_prefactor": 13.6}, {"step": "CH* → C* + H*", "times": "1/2", "values": "as above"}, {"step": "CHC* + H* → C2H2*", "times": "3/2", "rev-vdW-DF2": [0.31, 1.02, 2.6, 4.5, 5.8], "r²SCAN+rVV10": [0.37, 1.12, 1.6, 3.6, 5.1], "optB88-vdW": [0.28, 1.07, 2.1, 4.0, 5.4], "RPBE": [0.19, 1.08, 2.0, 4.0, 5.4], "bonds_at_the_saddle": "C–H 1.55 Å", "log10_prefactor": 13.4}, {"step": "C2H2* → C2H2(g)", "times": "3/2", "rev-vdW-DF2": [3.84, 3.84, -23.5, -16.4, -11.5], "r²SCAN+rVV10": [4.17, 4.17, -27.1, -19.4, -14.0], "optB88-vdW": [3.67, 3.67, -21.8, -15.0, -10.3], "RPBE": [3.15, 3.15, -16.2, -10.4, -6.4], "log10_prefactor": 17.3}]}]}, "competing_reactions": {"fastest_steps_of_each_reactant_and_ligand": {"MoCp(CO)2(NO)*": [{"step": "MoCp(CO)2(NO)* → MoCp(CO)2* + NO*", "note": "Its top isn't a converged saddle, but is held where a learned potential's was.", "rev-vdW-DF2": [-0.19, 0.59, 8.1, 9.1, 9.9], "r²SCAN+rVV10": [-0.25, 0.64, 7.5, 8.6, 9.5], "optB88-vdW": [-0.11, 0.6, 7.9, 9.0, 9.8], "RPBE": [-0.42, 0.5, 9.0, 9.9, 10.5], "log10_prefactor": 14.3}, {"step": "MoCp(CO)2(NO)* → MoCp(CO)(NO)* + CO*", "values": "as above"}, {"step": "MoCp(CO)2(NO)* → Mo(cyclo[CCHCHCHCH])(CO)2(NO)* + H*", "rev-vdW-DF2": [-0.55, 1.18, 2.0, 3.9, 5.2], "r²SCAN+rVV10": [-0.69, 1.33, 0.4, 2.5, 4.1], "optB88-vdW": [-0.39, 1.32, 0.5, 2.6, 4.2], "RPBE": [-0.39, 1.38, -0.1, 2.1, 3.7], "bonds_at_the_saddle": "C–H 1.51 Å", "log10_prefactor": 14.2}, {"step": "MoCp(CO)2(NO)* → MoCp(CO)2(NO)(g)", "rev-vdW-DF2": [6.31, 6.31, -46.7, -34.9, -26.6], "r²SCAN+rVV10": [7.08, 7.08, -54.8, -41.6, -32.3], "optB88-vdW": [6.07, 6.07, -44.1, -32.7, -24.8], "RPBE": [3.28, 3.28, -14.4, -8.2, -3.9], "log10_prefactor": 20.6}], "H2*": [{"step": "H2* → 2 H*", "values": "as above"}, {"step": "H2* → H2(g)", "values": "as above"}], "(Cp)*": [{"step": "(Cp)* → cyclo[CCHCHCHCH]* + H*", "rev-vdW-DF2": [-0.28, 0.66, 6.9, 8.0, 8.7], "r²SCAN+rVV10": [-0.35, 0.7, 6.6, 7.7, 8.4], "optB88-vdW": [-0.29, 0.69, 6.7, 7.7, 8.5], "RPBE": [-0.28, 0.68, 6.7, 7.8, 8.6], "bonds_at_the_saddle": "C–H 1.63 Å", "log10_prefactor": 13.8}], "CO*": [{"step": "CO* → C* + O*", "rev-vdW-DF2": [-1.35, 0.55, 7.0, 7.9, 8.6], "r²SCAN+rVV10": [-1.5, 0.56, 6.8, 7.8, 8.5], "optB88-vdW": [-1.36, 0.54, 7.1, 8.0, 8.7], "RPBE": [-1.21, 0.62, 6.2, 7.3, 8.1], "bonds_at_the_saddle": "C–O 1.81 Å", "log10_prefactor": 12.8}, {"step": "CO* → CO(g)", "values": "as above"}], "NO*": [{"step": "NO* → N* + O*", "values": "as above"}, {"step": "NO* → NO(g)", "rev-vdW-DF2": [3.62, 3.62, -21.2, -14.6, -9.9], "r²SCAN+rVV10": [3.75, 3.75, -22.6, -15.7, -10.9], "optB88-vdW": [3.57, 3.57, -20.7, -14.1, -9.6], "RPBE": [2.92, 2.92, -13.7, -8.4, -4.7], "log10_prefactor": 17.3}]}, "the_precursor_alone": {"about": "One dose and purge of the precursor on the clean face at 400 °C, in rev-vdW-DF2's simulation.", "gases_given_off_less_taken_up_per_nm2": {"CO(g)": 8.9, "H2(g)": 7.2, "MoCp(CO)2(NO)(g)": -3.0, "N2(g)": 1.1, "HCN(g)": 0.86}, "left_on_each_nm2": {"C2*": 4.2, "C*": 3.1, "O*": 0.2}, "one_of_its_routes": "MoCp(CO)2(NO)(g) → Mo(s) + 3 CO(g) + 5/2 H2(g) + 1/2 N2(g) + 2 C2*", "steps": [{"step": "MoCp(CO)2(NO)(g) → MoCp(CO)2(NO)*", "values": "as above"}, {"step": "MoCp(CO)2(NO)* → MoCp(CO)(NO)* + CO*", "values": "as above"}, {"step": "MoCp(CO)(NO)* → MoCp(CO)* + NO*", "values": "as above"}, {"step": "MoCp(CO)* → Mo(Cp)* + CO*", "values": "as above"}, {"step": "Mo(Cp)* → Mo(cyclo[CCHCHCHCH])* + H*", "values": "as above"}, {"step": "Mo(cyclo[CCHCHCHCH])* → Mo* + cyclo[CCHCHCHCH]*", "values": "as above"}, {"step": "cyclo[CCHCHCHCH]* → CHCHCHCHC*", "values": "as above"}, {"step": "CHCHCHCHC* → CHCHC* + C2H2*", "values": "as above"}, {"step": "CHCHC* → CHC* + CH*", "values": "as above"}, {"step": "C2H2* → CHC* + H*", "values": "as above"}, {"step": "CHC* → C2* + H*", "times": "2", "values": "as above"}, {"step": "NO* → N* + O*", "values": "as above"}, {"step": "CH* → C* + H*", "values": "as above"}, {"step": "C* + O* → CO*", "values": "as above"}, {"step": "CO* → CO(g)", "times": "3", "values": "as above"}, {"step": "2 H* → H2*", "times": "5/2", "values": "as above"}, {"step": "H2* → H2(g)", "times": "5/2", "values": "as above"}, {"step": "2 N* → N2*", "times": "1/2", "rev-vdW-DF2": [1.49, 1.7, -5.1, -2.0, 0.3], "r²SCAN+rVV10": [1.68, 1.91, -7.3, -3.8, -1.3], "optB88-vdW": [1.53, 1.74, -5.5, -2.3, 0.0], "RPBE": [1.61, 1.84, -6.6, -3.2, -0.8], "bonds_at_the_saddle": "N–N 1.72 Å", "log10_prefactor": 13.0}, {"step": "N2* → N2(g)", "times": "1/2", "rev-vdW-DF2": [1.91, 1.91, -3.3, 0.2, 2.6], "r²SCAN+rVV10": [2.03, 2.03, -4.6, -0.9, 1.7], "optB88-vdW": [1.79, 1.79, -2.1, 1.2, 3.5], "RPBE": [0.99, 0.99, 6.4, 8.2, 9.5], "log10_prefactor": 17.0}, {"step": "Mo* → Mo(s)", "values": "as above"}]}, "by_thermodynamics": {"about": "Each reactant's most favourable overall reaction by itself or with the film, whatever its rate, among the calculated solids and this network's gases, by rev-vdW-DF2's free energy at 300 °C.", "MoCp(CO)2(NO)": {"reaction": "33/2 Mo(s) + MoCp(CO)2(NO)(g) → 7 Mo2C(s) + Mo2N(s) + 3/2 MoO2(s) + 5/2 H2(g)", "electronic energy, and free energy at 200, 300 and 400 °C with each gas at 1 bar, in eV": {"rev-vdW-DF2": [-10.91, -11.78, -11.79, -11.84], "r²SCAN+rVV10": [-10.81, -11.68, -11.7, -11.74], "optB88-vdW": [-10.86, -11.73, -11.75, -11.79], "RPBE": [-6.62, -7.49, -7.5, -7.54]}, "agreement": "The functionals agree on the sign at 300 °C, where they differ by up to 4.29 eV, or 40% of its mean size."}, "H2": "none"}, "decomposition_in_the_gas": {"method": "Single points in Gaussian bases in our DFT code, on PBE0-D3(BJ) structures, for the single steps that a search with the learned potential OrbMol-v2 found likeliest. Saddles have transition-state theory's rates, and bonds that break without one a ceiling, from rejoining at every collision. The rates are for 10 Pa of the vapour in 100 Pa of N2, and are forward ones alone, so less is lost where the products rejoin. Surfaces, chains and routes of several steps aren't counted, and can be far faster. Against 5 measured rates of silanes' and aluminium alkyls' eliminations at high pressure, the rates were off by a mean factor of 18.1 in ωB97M-V, 19.8 in PBE0-D3(BJ) and 86.0 in r²SCAN-D4. As free-energy barriers, in ωB97M-V, 8 differences between them of over 0.2 eV (0.68 on average) were 29% off, and 100% had the right sign. So ωB97M-V missed our pass mark (tenfold, with differences under 50% off and 85% right in sign). No transition metal's rate was checked, nor the slowing at low pressure. These rates aren't in the simulation.", "MoCp(CO)2(NO)": {"fastest_at_400_°C": "MoCp(CO)2(NO) → MoCp(CO)(NO) + CO", "log10 of a ceiling on the calculated channels' forward rate per second at 200, 300 and 400 °C": {"ωB97M-V": [-3.8, 0.0, 2.7], "PBE0-D3(BJ)": [-7.1, -2.7, 0.4], "r²SCAN-D4": [-8.1, -3.5, -0.3], "ωB97M(2)": [-5.1, -1.0, 1.8], "CCSD(T)": [-4.5, -0.5, 2.2]}}, "H2": {"fastest_at_400_°C": "H2 → 2 H", "log10 of a ceiling on the calculated channels' forward rate per second at 200, 300 and 400 °C": {"ωB97M-V": [-39.8, -31.6, -25.8], "PBE0-D3(BJ)": [-38.0, -30.1, -24.5], "r²SCAN-D4": [-39.4, -31.3, -25.6], "ωB97M(2)": [-39.8, -31.6, -25.8], "CCSD(T)": [-40.2, -31.9, -26.1]}}}}, "simulated_growth": {"about": "Simulated every 25 °C. Growth is the metal's atoms a nm² in the last cycle, and counts from 0.15. It's unlimited, as in chemical vapour deposition, if it's over 30 or if a dose of the precursor by itself still deposits over a quarter as much after 200 to 1,900 s of it, on the shared steps, which lack any traps or routes that this cycle's add. That deposit may then still be changing, by tenfold or more. What one reactant deposits otherwise is named at about that share, and etching is a net loss of the metal. Such rates assume an endless supply of gas. Self-limited growth needn't be saturated, since the cycle may clear the residues that stop a reactant by itself. A window is where growth is self-limited, the metal's share of the deposit is within 9 at.% of the film's, the precursor doesn't go on depositing with its residues, and no foreign solid is named. One is named only if it's favoured at the end of every dose (in unlimited growth, of the precursor's), among the elements and the incomplete set of compounds, nearly all binary, that were calculated. The face also has to hold over one atom a nm² of each of its foreign elements, even if only in whole ligands, so a solid may be favoured within a window too. Of several, the one that gains most for each of its atoms is named, though another may be more stable. All four functionals put every checked deposition from a halide, a carbonyl or RuO4 too far uphill, by about half of its enthalpy's mean size, so a lack of growth, or etching, may be false even where they agree.", "doubt": "In the model all sites are alike, and each fragment and top has the best place that was found, so on this face every site can act as the step's edge, and the terraces have no paths of their own. The precursor's carbon has no sink in the model's main runs, so any that stays shuts the face, and limits the growth by assumption. A lack of deposition by the precursor alone, or a window's upper end, is therefore no sign that it's stable. In the other limit, if its carbon can also become graphite with no barrier, which may be too easy, the precursor alone first goes on depositing at 525 °C in rev-vdW-DF2. Only bare C atoms and chains become graphite, so any other fragments can jam the face, and delay that by over 100 K. Near or below the simulated amounts of C*, DFT's layers rebuild the face or react, so their saturation is unsure, and a real face may go on reacting.", "rev-vdW-DF2": {"outcomes": {"50 °C": "no growth of Mo, with solid C favoured", "75 to 150 °C": "no growth of Mo, with solid MoC favoured", "175 °C": "no growth of Mo, with solid C favoured", "200 to 275 °C": "no growth of Mo, with solid MoC favoured", "300 to 375 °C": "no growth of Mo, with solid C favoured", "400 to 550 °C": "self-limited growth, with solid C favoured", "575 to 650 °C": "self-limited growth, with solid MoC favoured"}, "°C": [100, 150, 200, 250, 300, 350, 400], "Mo in a cycle": [0, 0, 0, 0.011, 0, 0.012, 0.17], "Mo from the precursor alone, with no sink for its carbon": [0.0052, 0, 0, 0.0078, 0.018, 0, 0], "Mo from the precursor alone, if its residues can form solids, and its carbon graphite, with no barrier": [0.0062, 0.0081, 0.023, 0, 0, 0, 0], "still_changing_in_the_last_cycle": "100 °C", "C left in broken ligands by its first dose": [5.2, 10, 9.6, 9.4, 9.2, 10, 12], "at_375_°C_where_the_cycles_give_no_growth": {"left_on_each_nm2": {"C2*": 6.6, "C*": 0.99}, "most_limiting_step": "C2H2* → C2H2(g), in the dose and purge of H2. Its barrier on the bare face is 3.84 eV. Made ten times faster both ways, it raises the growth a few cycles later from 0.039 to 0.17, the most of 23 tried that pile up no residue. Over the last 20 of 200 more cycles the mean growth is 0.17 with that haste, and 0.039 without."}}, "r²SCAN+rVV10": {"outcomes": {"50 °C": "no growth of Mo, with solid C favoured", "75 to 300 °C": "no growth of Mo, with solid MoC favoured", "325 to 400 °C": "no growth of Mo, with solid C favoured", "425 to 575 °C": "self-limited growth, with solid C favoured", "600 to 650 °C": "self-limited growth, with solid MoC favoured"}, "°C": [100, 150, 200, 250, 300, 350, 400], "Mo in a cycle": [0, 0, 0, 0, 0.017, 0.063, 0.11], "Mo from the precursor alone, with no sink for its carbon": [0, 0.021, 0, 0, 0, 0.018, 0], "Mo from the precursor alone, if its residues can form solids, and its carbon graphite, with no barrier": [0, 0.028, 0.01, 0.026, 0.014, 0.011, 0.016], "still_changing_in_the_last_cycle": "300 °C", "earlier_cycles_that_did_grow_where_the_last_doesn't,_if_ten_or_more": {"350 °C": 10, "375 °C": 11}, "C left in broken ligands by its first dose": [5.7, 7.0, 10, 9.6, 9.5, 9.8, 10], "at_400_°C_where_the_cycles_give_no_growth": {"left_on_each_nm2": {"C2*": 6.8, "C*": 0.46}, "most_limiting_step": "CH3* → CH3(g), in the dose and purge of H2. Its barrier on the bare face is 2.82 eV. Made ten times faster both ways, it raises the growth a few cycles later from 0.11 to 0.22, the most of 25 tried that pile up no residue. Over the last 20 of 200 more cycles the mean growth is 0.22 with that haste, and 0.11 without."}}, "optB88-vdW": {"outcomes": {"50 to 125 °C": "no growth of Mo, with solid C favoured", "150 °C": "no growth of Mo, with solid MoC favoured", "175 to 375 °C": "no growth of Mo, with solid C favoured", "400 to 600 °C": "self-limited growth, with solid C favoured", "625 to 650 °C": "self-limited growth, with solid MoC favoured"}, "°C": [100, 150, 200, 250, 300, 350, 400], "Mo in a cycle": [0, 0, 0, 0.014, 0, 0.023, 0.3], "Mo from the precursor alone, with no sink for its carbon": [0.013, 0, 0, 0.0066, 0.013, 0, 0], "Mo from the precursor alone, if its residues can form solids, and its carbon graphite, with no barrier": [0.015, 0, 0, 0.021, 0.0089, 0.035, 0.03], "still_changing_in_the_last_cycle": "100 and 275 °C", "C left in broken ligands by its first dose": [5.7, 10, 9.4, 9.4, 8.9, 9.7, 11], "at_375_°C_where_the_cycles_give_no_growth": {"left_on_each_nm2": {"C2*": 6.4, "C*": 0.96}, "most_limiting_step": "C2H2* → C2H2(g), in the dose and purge of H2. Its barrier on the bare face is 3.67 eV. Made ten times faster both ways, it raises the growth a few cycles later from 0.085 to 0.31, the most of 20 tried that pile up no residue. Over the last 20 of 200 more cycles the mean growth is 0.31 with that haste, and 0.085 without."}}, "RPBE": {"outcomes": {"50 to 275 °C": "no growth of Mo, with solid C favoured", "300 to 350 °C": "no growth of Mo, with solid Mo2C favoured", "375 to 400 °C": "no growth of Mo, with solid C favoured", "425 to 650 °C": "no growth of Mo, with solid Mo2C favoured"}, "°C": [100, 150, 200, 250, 300, 350, 400], "Mo in a cycle": [0, 0, 0, 0, 0.062, 0.083, 0.04], "Mo from the precursor alone, with no sink for its carbon": [0, 0, 0, 0, 0.016, 0, 0], "Mo from the precursor alone, if its residues can form solids, and its carbon graphite, with no barrier": [0, 0, 0, 0, 0.027, 0.025, 0.63], "still_changing_in_the_last_cycle": "300 to 325 °C", "earlier_cycles_that_did_grow_where_the_last_doesn't,_if_ten_or_more": {"325 °C": 92}, "C left in broken ligands by its first dose": [1.1, 2.2, 3.0, 3.6, 4.1, 6.4, 8.0], "at_400_°C_where_the_cycles_give_no_growth": {"left_on_each_nm2": {"C*": 4.0, "C2*": 3.0}, "most_limiting_step": "C2H2* → C2H2(g), in the dose and purge of H2. Its barrier on the bare face is 3.15 eV. Made ten times faster both ways, it raises the growth a few cycles later from 0.04 to 0.068, the most of 23 tried that pile up no residue. Over the last 20 of 200 more cycles the mean growth is 0.068 with that haste, and 0.04 without."}}, "rev-vdW-DF2, if every adsorbate crowds every other": {"50 to 75 °C": "no growth of Mo, with solid C favoured", "100 to 150 °C": "no growth of Mo, with solid MoC favoured", "175 to 325 °C": "no growth of Mo, with solid C favoured", "350 °C": "self-limited growth, with solid C favoured", "375 to 550 °C": "self-limited growth, with solid C favoured; the precursor by itself deposits more if its residues can form MoC", "575 to 650 °C": "self-limited growth, with solid MoC favoured; the precursor by itself deposits more if its residues can form MoC"}}, "one_simulated_cycle": {"about": "Cycle 9 of rev-vdW-DF2's simulation at 400 °C, on each nm². Only the largest amounts are given.", "doses": [{"dose": "MoCp(CO)2(NO)", "gases_given_off_less_taken_up": {"CO(g)": 0.51, "H2(g)": 0.38, "MoCp(CO)2(NO)(g)": -0.17, "HCN(g)": 0.084, "N2(g)": 0.034}, "left_after_its_purge": {"C2*": 6.5, "C*": 1.1}}, {"dose": "H2", "gases_given_off_less_taken_up": {"H2(g)": -0.32, "C2H2(g)": 0.27, "HCN(g)": 0.016, "CH4(g)": 0.011, "C2H4(g)": 0.0097}, "left_after_its_purge": {"C2*": 6.1, "C*": 1.5}}]}, "simulated_window_up_to_400_°C": {"rev-vdW-DF2": "none", "r²SCAN+rVV10": "none", "optB88-vdW": "none", "RPBE": "none", "agreement": "No functional has one.", "rev-vdW-DF2, if every adsorbate crowds every other": "none", "self-limited growth, without the window's other conditions": {"rev-vdW-DF2": "400 °C", "r²SCAN+rVV10": "none", "optB88-vdW": "400 °C", "RPBE": "none"}}}